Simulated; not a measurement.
{"formula": "Ca3Al3NbSi2O14", "space_group": "P321", "property": "point defect", "of": {"defect": "Nb vacancy"}, "method": {"name": "HSE06 supercell at one k-point, with the atoms held where r²SCAN left them after a search in PBEsol, and corrected for its size", "program": "VASP 6.6.1, with our DFT code for the band gap and the permittivities, and pydefect 0.10.1 for the correction", "known_error": "This sort of defect wasn't checked systematically, but donors' levels deeper than 0.1 eV were 0.3 eV from measured ones on average, and anion vacancies' 0.5 eV; it binds localised holes less deeply than our study in r²SCAN, by up to 2 eV in the widest gaps."}, "notes": ["Charges from +3 to −5 were calculated, in a supercell of 69 atoms whose images lie 9.4 Å apart. There, at one mean-value k-point, away from Γ, VASP relaxed 62 defect structures with PBEsol, and then, with r²SCAN, the best at each charge that the defect held. A relaxation stops, often at its first step in the second functional, once it is predicted to gain under 4 meV more in the first or 8 meV in the second, and that gain is counted. One that runs out of steps may have up to 50 meV left. The size correction (after Kumagai and Oba) uses a static permittivity of 14.0 to 17.0 by axis.", "The remaining notes are on the crystal's structure and ground state.", "In a wide-gap oxide of Ti, V, Nb, Ta, Mo or W, the gap in r²SCAN is typically 0 to 15% below the measured edge of absorption, by our tests."], "caution": "Some of these results are doubtful; see the notes after them.", "values": {"host_band_gap_eV": 5.59, "stable_charges": null, "transition_levels": [{"charges": "+3/+2", "above_valence_band_eV": 0.93, "below_conduction_band_eV": 4.66}, {"charges": "+2/0", "above_valence_band_eV": null, "below_conduction_band_eV": null}, {"charges": "0/-1", "above_valence_band_eV": 1.8, "below_conduction_band_eV": 3.79}, {"charges": "-1/-2", "above_valence_band_eV": 2.81, "below_conduction_band_eV": 2.78}, {"charges": "-2/-4", "above_valence_band_eV": 2.91, "below_conduction_band_eV": 2.69}, {"charges": "-4/-5", "above_valence_band_eV": 3.22, "below_conduction_band_eV": 2.38}]}, "structure": {"cell": {"a": 8.011, "c": 4.911}, "sites": [["Ca", "3e", 0.4232, 0, 0], ["Al", "3f", 0.7435, 0, 0.5], ["Nb", "1a", 0, 0, 0], ["Si", "2d", "1/3", "2/3", 0.4558], ["O", "2d", "1/3", "2/3", 0.7812], ["O", "6g", 0.0905, 0.2269, 0.7579], ["O", "6g", 0.155, 0.6835, 0.3197]], "relaxed_in": "r²SCAN", "starting_structure": "a calculated one from the Materials Cloud three-dimensional crystals database, as copied in the data set Massive Atomic Diversity"}, "ground_state": {"method": "r²SCAN", "program": "our DFT code", "energy_above_hull_meV_per_atom": 17, "magnetic_order": "none"}, "notes_on_the_results": {"notes": ["VASP then ran HSE06 on nine of the defect's structures and on the perfect cell, with the atoms held. Those are the states that were stable in r²SCAN or might become so, and the hybrid hasn't tested any other charge. The valence-band top is the perfect cell's highest level, moved by r²SCAN's step from its k-point to the true top, and the gap of 5.6 eV is HSE06's by our DFT code.", "At a charge of +1 its lowest structure was run only without spin, between two states that have spin. So a lower state there may have been missed, and the level that skips it isn't settled.", "A hybrid can put a charge's structures and spins in another order than r²SCAN does, and tends to favour bonds between anions. So any other one that r²SCAN had relaxed was to be repeated too, if by r²SCAN's differences of energy it would come within 0.2 eV of being stable in HSE06, or within 0.8 eV where it has more such bonds than r²SCAN's choice. That added five runs, at a charge of +3, +2, +1, −2 and −4. For the charge of +1, a state with two more such bonds and no unpaired electron lies 0.59 eV below the first one that HSE06 ran, and takes its place. r²SCAN had put it about as low as its own choice.", "As the Fermi level rises through the gap, the defect's charge seems to go from +3 to +2, then 0, then −1, then −2, then −4, then −5. (+3/+2) lies 0.93 eV above the valence-band top and 4.66 eV below the conduction-band bottom. (+2/0) isn't settled, and came out 1.39 eV above the valence-band top and 4.21 eV below the conduction-band bottom. It takes more than one electron at once, but there the charge +1 lies 0.10 eV higher, so near that a negative U isn't shown. (0/−1) lies 1.80 eV above the valence-band top and 3.79 eV below the conduction-band bottom. (−1/−2) lies 2.81 eV above the valence-band top and 2.78 eV below the conduction-band bottom. (−2/−4) lies 2.91 eV above the valence-band top and 2.69 eV below the conduction-band bottom. It takes more than one electron at once (negative U), and there the charge −3 lies 0.77 eV higher. (−4/−5) lies 3.22 eV above the valence-band top and 2.38 eV below the conduction-band bottom.", "Counting from the valence-band top, the study from r²SCAN's energies, in the same gap, has (+3/+2) at 0.65 eV; (+2/0) at 1.28 eV; (0/−1) at 1.91 eV; (−1/−4) unsettled at 2.55 eV; (−4/−5) at 3.82 eV. That study's energy at a charge of −4 isn't plain r²SCAN's, whose self-interaction tends to spread a carrier. The trapped hole's energy is taken from its orbital, as calculated in the same structure without that carrier. That study's figures are by VASP.", "At a charge of −5, its 6 nearest O (at first 1.98 Å away) move about 0.25 Å outwards. At a charge of −4, with one unpaired electron and 75% of the atoms' spin on one O, its 6 nearest O (at first 1.98 Å away) move about 0.2 Å outwards. At a charge of −2, with one unpaired electron and 95% of the atoms' spin on two O, one O atom nearby moves 1.5 Å, and then has 1 O at 1.35 Å, while one other O atom moves 0.7 Å. At a charge of −1, one O atom nearby moves 1.7 Å, into the empty site, and then has 2 O at 1.47 Å. At a charge of 0, with one unpaired electron and 92% of the atoms' spin on two O, one O atom nearby moves 1.7 Å, into the empty site, and then has 2 O at 1.45 Å. At a charge of +2, with one unpaired electron and 74% of the atoms' spin on two O, one O atom nearby moves 2.5 Å, into the empty site, and then has 2 O at 1.37 to 1.44 Å, and 5 atoms have between them formed 3 O–O bonds of 1.37 to 1.50 Å. At a charge of +3, one O atom nearby moves 2.6 Å, into the empty site, and then has 3 O at 1.45 Å, and 6 atoms have between them formed 4 O–O bonds of 1.44 to 1.50 Å.", "At a charge of +1, HSE06 leaves a force of 1.2 eV/Å, net of any in the perfect cell, on an atom of a localised state that misses being stable by 0.10 eV, so that state might gain up to some tenths of an eV by relaxing. With self-interaction taken out, the study in r²SCAN traps a hole 3.82 eV from the valence-band top, at a charge of −4. Methods can differ by half an eV or more on such a carrier, even on one structure.", "At a charge of −3 or above, the vacancy's holes can bond the anions around it in many ways. So further starting structures brought those anions together, or moved one towards the empty site. The most promising new structures, if any, were also relaxed in r²SCAN, and count where it finds them clearly lower. A still lower one isn't ruled out. At a charge of −5 the correction for the cell's size is 4.4 eV. It takes the charge as a point, and hasn't been tested here at so high a charge, so what rests on that state is less sure than usual.", "At a charge of +3 it has in effect become O on Nb's site beside a vacancy of O. No barrier to that change was calculated, so a plain vacancy may persist, with other levels. Only the nearest neighbours are listed, so longer bonds may be left out.", "In the study in r²SCAN, the last hole at a charge of +3 is bound hardly more deeply, if at all, than one that traps itself in the perfect crystal, which gains 1.19 eV with its self-interaction avoided. So it may belong or pass to the host, and that charge may not be stable. In such a compound of Nb, HSE06's gap may be too wide as well as too narrow, and the levels' depths err with it.", "Separate calculations, on this crystal or similar ones, suggest that, at a charge of −5, the vacancy may have a lower structure than this search found, in which an atom of another element has left its own site for the empty one. So a level may be off by some tenths of an eV. The values and notes are for the structures that were found, which may persist behind a barrier that wasn't calculated."]}, "run_times": {"this_property": ["Our DFT code, r²SCAN single point (23 atoms, 36 k-points): 12 s on 4 vCPUs (AMD EPYC).", "Our DFT code, HSE06 single point with band energies (23 atoms, 36 k-points, bands at 5 k-points): 79 s on 16 vCPUs (AMD EPYC).", "Our DFT code, r²SCAN single point with band energies (23 atoms, 72 k-points, bands at 4 k-points): 16 s on 4 vCPUs (AMD EPYC).", "Our DFT code, r²SCAN DFPT Γ-point phonons, permittivity and Born charges with their ground state (23 atoms, 36 k-points, further k-points of its own for the field's response): 42 s on 16 vCPUs (AMD EPYC).", "pydefect, finite-size charge corrections, 94 runs: 2 to 4 s each on 4 vCPUs, summing to 3.6 min.", "Its runs, timed or not, include those on the perfect crystal, and the semilocal search for the defect's structures."]}}